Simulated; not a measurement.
{"material": "monolayer SnO on Ta(100)", "family": "contacts to monolayer semiconductors", "design": {"channel": "SnO", "contact": "Ta", "face": "(100)"}, "method": "r²SCAN+rVV10 with PAW at 420 eV and 0.1 eV of Gaussian smearing relaxes one sheet on a slab at least 6.5 Å thick, from a structure that the learned potential PET-MAD has chosen and relaxed. A metal's values are the mean of two thicknesses. The free sheet's band edges are HSE06's, with spin–orbit shifts from r²SCAN in VASP.", "check_against_measurements": {"summary": "Against published spectra of 18 monolayers on clean conductors (such as those of Bruix et al.), hole barriers were 0.20 eV off (root mean square, and 0.64 at worst), and the change from one channel to another 0.13 eV off, while three monolayer transistors' electron barriers (Xing et al. and Liu et al.) were 0.16 to 0.63 eV under the calculated ones. The change from one contact to another is much less sure: in those spectra it was 0.23 eV off, no better than predicting no change (0.20), and in devices, mostly of thicker flakes that were calculated as one sheet, it was 0.34 eV off against 0.42, a gain that rests on one laboratory's series, with only 5 of 14 large calculated changes measured at half their size or more. One more measured contact gave no result, as its relaxation didn't settle. A later comparison, with one spectrum each of MoSSe, WSSe, PtTe₂, phosphorene, arsenene and PbI₂ (such as that of Sakano et al.), was worse: their hole barriers were 0.38 eV off (0.73 for phosphorene), and a change of channel 0.41 eV, against 0.73 for predicting none. Beyond those, only the dichalcogenides of Mo and W, PtSe₂, InSe and GaSe were compared. The other properties, the metallic compounds and most of the other contacts weren't.", "properties": {"electron barrier": {"bar": "missed, with an error of 0.23 eV in a change of contact in spectra, against 0.20 for predicting no change, though it met the bar in devices and, over all the spectra, for a change of channel", "least_change_taken_as_resolved": "0.45 eV"}, "hole barrier": {"bar": "missed, with an error of 0.23 eV in a change of contact in spectra, against 0.20 for predicting no change, though it met the bar in devices and, over all the spectra, for a change of channel", "least_change_taken_as_resolved": "0.45 eV"}}, "failed": {"a barrier's change between two contacts, against spectra": "an error in a change of 0.23 eV, against a bar of 0.40 and 0.20 for predicting no change, though it beat that against devices"}}, "no_result": "The atoms were still rearranging after 58 steps of relaxation.", "run_times": ["starting structure from the learned potential PET-MAD, 2 runs (105 to 118 atoms): 71 to 84 s each on 16 vCPUs (AMD EPYC, Intel Xeon).", "r²SCAN+rVV10 relaxation in our DFT code, 6 runs (105 to 118 atoms): 2,027 to 5,423 s each on 60 vCPUs (AMD EPYC)."]}